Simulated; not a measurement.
{"formula": "K2TlZn2F7", "space_group": "I4/mmm", "property": "spin–orbit splittings at the band edges", "method": {"name": "r²SCAN with spin–orbit coupling", "program": "dft", "known_error": "In our tests on 11 semiconductors with no atom heavier than tellurium, r²SCAN's split-off energies were typically 5% under the measured ones (in Carrier and Wei, arXiv:cond-mat/0403409), while its gaps are usually too narrow, and its spin splittings have had only one test against measurement (Sakano et al., arXiv:1205.3005)."}, "notes": ["The bands, and so the gap, were made self-consistent with spin–orbit coupling, with no atom moved.", "The crystal has an inversion, which with time reversal keeps every level twofold, so no band's spins are split.", "Coordinates of k are in the reciprocal axes of the conventional cell.", "The remaining notes are on the crystal's structure and ground state.", "Without spin–orbit coupling, the gap in r²SCAN of a halide of Tl or Pb is typically about 10% too narrow."], "values": {"r²SCAN_gap_without_the_coupling_eV": 4.73, "r²SCAN_gap_with_the_coupling_eV": 4.65, "valence_top_at": "zone-boundary point k = (0.5, 0, 0.5)", "conduction_bottom_at": "zone-boundary point k = (0, 0, 1)", "valence_spin_splitting_meV": 0, "valence_spin_splitting_coefficient_α_eV_Å": 0, "conduction_spin_splitting_meV": 0, "conduction_spin_splitting_coefficient_α_eV_Å": 0}, "structure": {"cell": {"a": 4.084, "c": 21.274}, "sites": [["K", "4e", 0, 0, 0.1854], ["Tl", "2a", 0, 0, 0], ["Zn", "4e", 0, 0, 0.4022], ["F", "2b", 0, 0, 0.5], ["F", "4e", 0, 0, 0.3081], ["F", "8g", 0, 0.5, 0.0984]], "relaxed_in": "r²SCAN", "starting_structure": "a calculated one from the Alexandria database"}, "ground_state": {"method": "r²SCAN", "program": "dft", "energy_above_hull_meV_per_atom": 22, "magnetic_order": "none"}, "notes_on_the_results": {"notes": ["Without the coupling, neither edge is a threefold level that lies clear of the other bands, so no split-off energy is given."]}, "run_times": {"this_property": ["r²SCAN+SOC single point with band energies (12 atoms, 64 k-points, with a search for the band edges over many further k-points): 10 s on 16 vCPUs (Intel Xeon)."]}}